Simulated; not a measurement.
{"formula": "Na2BiInI6", "space_group": "R3", "property": "relaxed structure and formation energy", "method": {"name": "r²SCAN+rVV10", "program": "dft"}, "notes": ["A learned potential took the relaxation's first steps, and DFT finished it. No distortion of lower symmetry was looked for, except any that an order of spins or orbitals brings, so the crystal may be unstable against one.", "The values with spin–orbit coupling rest on a further run, with no atom moved. All the others leave it out. In our tests on four compounds of Pb, formation energies lay 0.12 eV per atom below measured enthalpies on average without the coupling, and 0.03 below with it.", "The hull is built from a list of measured and predicted phases of these elements, in the same method. Most of those were relaxed by a learned potential and then loosely by DFT, which in a few left the potential's cell as it was.", "Without spin–orbit coupling, which lowers free atoms of Tl, Pb, Bi and Po, the cohesive energy is too high.", "A label such as Na1 counts that element's sites, in the structure's order.", "The formation energy is relative to bcc Na, rhombohedral Bi, fcc In and solid I₂.", "Our list of phases has no other structure of this formula, so none was compared.", "Without spin–orbit coupling, the gap in r²SCAN+rVV10 of a compound of Pb, Bi or Po can be far wider than the real one, as it is in PbTe and Bi₂Te₃.", "With spin–orbit coupling a gap in r²SCAN+rVV10 is usually too narrow, so it needn't be nearer the real one than the gap without."], "values": {"formation_energy_eV_per_atom": -0.86, "energy_above_hull_meV_per_atom": 44, "cohesive_energy_eV_per_atom": 2.48, "band_gap_eV": 1.67, "gap_is_direct": false, "least_direct_gap_eV": 1.69, "density_g_per_cm3": 4.65, "volume_Å3_per_atom": 40.39, "magnetic_order": "none", "formation_energy_with_spin_orbit_eV_per_atom": -0.819, "band_gap_with_spin_orbit_eV": 0.75, "least_direct_gap_with_spin_orbit_eV": 0.75, "dimensions_of_bonding": 3, "is_polar": true, "nearest_neighbours_Å": {"Bi–I": 3.09, "Na–I": 3.16, "In–I": 3.33}, "neighbours": {"Na1": "6 I (3 at 3.16 and 3 at 3.20 Å) [NaI₆ octahedron, angles 84 to 94°]", "Na2": "6 I (3 at 3.16 and 3 at 3.27 Å) [NaI₆ octahedron, angles 80 to 96°]", "Bi": "6 I (3 at 3.09 and 3 at 3.10 Å) [BiI₆ octahedron, angles 86 to 94°]", "In": "6 I (3 at 3.33 and 3 at 3.44 Å) [InI₆ octahedron, angles 83 to 99°]", "I1": "1 Bi at 3.10 Å, 2 Na at 3.16 and 3.20 Å and 1 In at 3.44 Å", "I2": "1 Bi at 3.09 Å, 2 Na at 3.16 and 3.27 Å and 1 In at 3.33 Å"}, "lowest_mixture_of_other_formulas": [{"formula": "NaInI3", "space_group": "P2_1/m", "share_of_atoms": 0.5, "formation_energy_eV_per_atom": -0.945, "structure_is_by_analogy": true}, {"formula": "BiI3", "space_group": "R-3", "share_of_atoms": 0.267, "formation_energy_eV_per_atom": -0.513, "structure_is_from": "the Materials Project"}, {"formula": "NaI", "space_group": "Fm-3m", "share_of_atoms": 0.2, "formation_energy_eV_per_atom": -1.472, "structure_is_from": "the Materials Project"}, {"formula": "Bi", "share_of_atoms": 0.033}], "energy_above_that_mixture_meV_per_atom": 44}, "structure": {"cell": {"a": 7.942, "c": 22.186}, "sites": [["Na", "3a", 0, 0, 0], ["Na", "3a", 0, 0, 0.4882], ["Bi", "3a", 0, 0, 0.6725], ["In", "3a", 0, 0, 0.182], ["I", "9b", 0.0026, 0.3439, 0.4156], ["I", "9b", 0.0281, 0.709, 0.5866]], "relaxed_in": "r²SCAN+rVV10", "before_relaxation": {"source": "a calculated one from the Alexandria database", "space_group": "R3", "cell": {"a": 8.159, "c": 22.522}, "sites": [["Na", "3a", 0, 0, 0], ["Na", "3a", 0, 0, 0.4881], ["Bi", "3a", 0, 0, 0.6761], ["In", "3a", 0, 0, 0.1851], ["I", "9b", 0.0029, 0.3517, 0.4183], ["I", "9b", 0.0218, 0.7126, 0.5905]]}}, "notes_on_the_results": {"notes": ["Through its 6 I, Na1 shares a face with 1 In, edges with 3 Bi, and corners with 6 Na (Na–I–Na 129 to 141°) and 3 In. Through its 6 I, Na2 shares a face with 1 Bi, edges with 3 In, and corners with 6 Na (Na–I–Na 129 to 141°) and 3 Bi. Through its 6 I, Bi shares a face with 1 Na, edges with 3 Na, and corners with 3 Na and 6 In. Through its 6 I, In shares a face with 1 Na, edges with 3 Na, and corners with 3 Na and 6 Bi.", "No moments survive from a start with parallel spins.", "The band gap is indirect, from Γ to the zone-boundary point k = (0, 0.5, 1). The least direct gap lies at Γ. Here k is in the reciprocal axes of the conventional cell."], "on_the_method": {"known_error": "On compounds with a large volume per atom in our tests, it missed measured formation enthalpies by 0.06 eV per atom and volumes by 1.7% on average. Its competing phases and elements may have used any of our builds. Put on one zero, their energies agreed within 0.13 meV per atom in nine of ten, but about one magnetic run in fifty ended in another state."}}, "run_times": {"relaxation_and_ground_state": ["The learned potential PET-MAD, first guess at the structure, which DFT may not use (10 atoms): 13 s on 4 vCPUs (AMD EPYC).", "r²SCAN+rVV10 single point, 2 runs (10 atoms): 12 s (16 k-points) and 24 s (25 k-points, spin-polarised) on 4 vCPUs (Intel Xeon).", "r²SCAN+rVV10 relaxation (10 atoms, 25 k-points, 7 steps): 36 s on 4 vCPUs (Intel Xeon).", "r²SCAN+rVV10 relaxation (10 atoms, 100 k-points, 2 steps): 14 s on 16 vCPUs (Intel Xeon).", "r²SCAN+rVV10 single point with band energies, 2 runs (10 atoms, 25 k-points): 12 s (bands at 35 k-points) and 17 s (bands at 53 k-points) on 16 vCPUs (Intel Xeon).", "r²SCAN+rVV10 single point with band energies (10 atoms, 25 k-points, bands at 21 k-points): 29 s on 4 vCPUs (Intel Xeon).", "r²SCAN+rVV10+SOC single point with band energies, 2 runs (10 atoms, 16 k-points): 7 s (bands at 10 k-points) and 16 s (with a search for the band edges over many further k-points) on 16 vCPUs.", "Together these used 25 vCPU-minutes."]}}